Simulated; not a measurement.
{"formula": "NaLa2IrO6", "space_group": "P2_1/c", "property": "phonon spectrum", "method": {"name": "harmonic phonons by finite displacements in r²SCAN", "program": "The DFT code for the forces and phonopy 4.13 for the interpolation, with our own scripts for the force constants and sums", "known_error": "In our tests of r²SCAN on magnetic insulators, mostly with a U, the highest optical frequency at Γ, without any longitudinal shift, was typically 1% from the measured one and at worst 35% (17 crystals), and the entropy, which lacks the spins' part, up to 22% too low (4)."}, "notes": ["The force constants are from frozen waves at 8 distinct wavevectors, on a superlattice that is at least 11 Å across.", "Its magnetic state has less symmetry than its space group, as has any distortion that comes with it, which can split modes, and where it makes two kinds of one named point, the softer is listed.", "The LO–TO splitting is from Born charges and ε∞ found by perturbation theory with PBEsol+U, on the crystal as relaxed in PBEsol+U, with a U of 2.5 eV on Ir, so the longitudinal modes and the highest frequency are less sure than the rest.", "The sums over the modes are given whether or not the crystal survives to each temperature, and leave out anharmonicity, thermal expansion and the spins' part.", "An instability between the calculated wavevectors could be missed, as could a weak one to a uniform strain.", "The Debye temperature is that of a Debye spectrum with the same mean frequency, and can lie far from the usual one, which rests on the sound waves.", "The dispersion's lines are in the reciprocal axes of the conventional cell, and run from Γ up to the wave that doubles the primitive cell. A point with * is interpolated, which is least sure for the lowest branches, and can make a real mode imaginary. At ζ = 0 the longitudinal modes have their shift for that direction.", "Wavevectors q are in the reciprocal axes of the conventional cell.", "The values leave out spin–orbit coupling.", "The remaining notes are on the crystal's structure and ground state.", "The magnetic orders were compared without spin–orbit coupling, which is strong on Ir, and can change which is lowest.", "r²SCAN can choose the wrong magnetic order, or give one to a crystal that really has none."], "caution": "The crystal's structure or ground state is in some doubt; see the notes after the results.", "values": {"has_imaginary_modes": false, "highest_frequency_cm-1": 680, "optical_frequencies_at_gamma_cm-1": [71, 90, 91, 92, 104, 120, 126, 127, 128, 133, 135, 138, 144, 150, 155, 191, 202, 224, 231, 231, 236, 258, 258, 259, 264, 269, 287, 287, 290, 310, 312, 320, 321, 337, 337, 346, 353, 353, 382, 383, 391, 396, 425, 435, 451, 530, 550, 551, 554, 556, 563, 565, 578, 603, 606, 647, 680], "frequencies_at_zone_boundary_cm-1": {"q = (0, 0, 1/2)": [48, 48, 57, 57, 90, 90, 100, 100, 110, 110, 128, 128, 137, 137, 146, 146, 168, 168, 193, 193, 216, 216, 233, 233, 252, 252, 261, 261, 287, 287, 299, 299, 315, 315, 322, 322, 333, 333, 353, 353, 375, 375, 391, 391, 422, 422, 443, 443, 542, 542, 553, 553, 564, 564, 582, 582, 615, 615, 669, 669], "q = (1/2, 1/2, 1/2)": [58, 58, 68, 68, 91, 91, 92, 92, 104, 104, 122, 122, 126, 126, 138, 138, 143, 143, 167, 167, 212, 212, 230, 230, 254, 254, 262, 262, 277, 277, 303, 303, 328, 328, 330, 330, 344, 344, 361, 361, 363, 363, 388, 388, 445, 445, 446, 446, 552, 552, 558, 558, 567, 567, 599, 599, 617, 617, 652, 652], "q = (1/2, 1/2, 0)": [59, 59, 68, 68, 84, 85, 88, 89, 104, 104, 115, 115, 135, 135, 139, 139, 152, 152, 166, 167, 210, 210, 231, 232, 247, 247, 258, 258, 283, 283, 312, 312, 315, 316, 330, 330, 346, 347, 360, 360, 367, 368, 382, 382, 439, 440, 450, 451, 536, 537, 566, 566, 584, 585, 599, 600, 608, 608, 649, 658], "q = (0, 1/2, 1/2)": [65, 65, 77, 77, 81, 81, 94, 94, 106, 106, 126, 126, 137, 137, 144, 144, 157, 157, 179, 179, 219, 219, 231, 231, 256, 256, 261, 261, 275, 275, 298, 298, 312, 312, 332, 332, 343, 343, 350, 350, 378, 378, 386, 386, 439, 439, 444, 444, 530, 530, 548, 548, 555, 555, 590, 590, 646, 646, 657, 657], "q = (0, 1/2, 0)": [68, 68, 73, 73, 94, 94, 100, 100, 104, 104, 116, 116, 122, 123, 146, 147, 153, 154, 182, 183, 219, 220, 235, 236, 254, 254, 258, 261, 277, 278, 289, 290, 314, 315, 333, 334, 341, 342, 349, 349, 383, 383, 387, 388, 429, 429, 450, 452, 541, 542, 543, 544, 566, 567, 587, 588, 638, 641, 651, 665], "q = (1/2, 0, 1/2)": [70, 70, 78, 78, 79, 79, 97, 97, 107, 107, 125, 125, 129, 129, 149, 149, 152, 152, 166, 166, 217, 217, 231, 231, 241, 241, 269, 269, 285, 285, 305, 305, 308, 308, 330, 330, 343, 343, 357, 357, 366, 366, 382, 382, 438, 438, 453, 453, 538, 538, 558, 558, 569, 569, 589, 589, 623, 623, 660, 660], "q = (1/2, 0, 0)": [71, 73, 78, 84, 85, 88, 91, 92, 96, 109, 109, 121, 134, 142, 150, 151, 156, 158, 159, 166, 201, 226, 227, 236, 243, 245, 274, 276, 284, 290, 298, 299, 301, 307, 330, 331, 335, 345, 349, 353, 363, 382, 382, 394, 423, 454, 456, 459, 530, 531, 546, 550, 559, 567, 592, 595, 623, 647, 652, 664]}, "dispersion_cm-1": {"(ζ, 0, 0)": {"ζ = 0": [0, 0, 0, 71, 90, 91, 92, 105, 120, 127, 127, 128, 133, 136, 138, 149, 155, 173, 191, 202, 224, 231, 231, 240, 258, 258, 263, 264, 269, 287, 288, 299, 310, 319, 320, 321, 337, 338, 346, 353, 353, 383, 391, 397, 425, 435, 442, 451, 530, 550, 552, 556, 561, 563, 578, 603, 606, 621, 647, 680], "ζ = 1/4*": [49, 50, 68, 80, 82, 91, 95, 102, 104, 116, 118, 131, 133, 138, 140, 151, 153, 158, 174, 184, 214, 226, 230, 238, 247, 249, 265, 267, 283, 295, 298, 301, 308, 309, 322, 325, 334, 345, 345, 357, 361, 376, 387, 396, 425, 443, 449, 454, 533, 544, 548, 552, 559, 578, 581, 588, 616, 628, 656, 671], "ζ = 1/2": [71, 73, 78, 84, 85, 88, 91, 92, 96, 109, 109, 121, 134, 142, 150, 151, 156, 158, 159, 166, 201, 226, 227, 236, 243, 245, 274, 276, 284, 290, 298, 299, 301, 307, 330, 331, 335, 345, 349, 353, 363, 382, 382, 394, 423, 454, 456, 459, 530, 531, 546, 550, 559, 567, 592, 595, 623, 647, 652, 664]}, "(0, ζ, 0)": {"ζ = 0": [0, 0, 0, 72, 90, 91, 93, 104, 120, 126, 127, 128, 133, 135, 142, 144, 149, 173, 191, 202, 224, 231, 236, 239, 258, 258, 259, 264, 269, 287, 287, 290, 311, 312, 320, 324, 337, 346, 353, 353, 369, 382, 383, 391, 419, 433, 435, 451, 530, 551, 554, 556, 559, 565, 578, 584, 606, 646, 648, 680], "ζ = 1/4*": [40, 40, 58, 74, 88, 94, 95, 106, 111, 116, 123, 125, 126, 135, 144, 146, 148, 160, 186, 193, 220, 223, 236, 238, 255, 256, 259, 264, 272, 286, 289, 289, 313, 316, 325, 331, 335, 345, 351, 351, 376, 379, 389, 390, 422, 433, 440, 454, 534, 537, 553, 554, 556, 579, 582, 587, 615, 644, 649, 676], "ζ = 1/2": [68, 68, 73, 73, 94, 94, 100, 100, 104, 104, 116, 116, 122, 123, 146, 147, 153, 154, 182, 183, 219, 220, 235, 236, 254, 254, 258, 261, 277, 278, 289, 290, 314, 315, 333, 334, 341, 342, 349, 349, 383, 383, 387, 388, 429, 429, 450, 452, 541, 542, 543, 544, 566, 567, 587, 588, 638, 641, 651, 665]}, "(0, 0, ζ)": {"ζ = 0": [0, 0, 0, 71, 90, 91, 92, 107, 120, 127, 128, 133, 133, 135, 138, 149, 155, 168, 191, 202, 224, 231, 231, 238, 258, 258, 259, 264, 269, 287, 289, 299, 310, 317, 320, 321, 337, 340, 353, 353, 362, 383, 391, 397, 414, 425, 435, 453, 530, 550, 552, 556, 562, 563, 578, 603, 606, 617, 647, 680], "ζ = 1/4*": [25, 30, 53, 67, 81, 89, 95, 107, 118, 119, 121, 133, 136, 139, 140, 151, 158, 170, 191, 199, 221, 221, 232, 236, 254, 255, 260, 262, 278, 291, 293, 299, 311, 316, 321, 326, 332, 336, 353, 355, 365, 382, 390, 394, 417, 424, 438, 450, 534, 550, 553, 553, 563, 564, 578, 591, 611, 616, 655, 677], "ζ = 1/2": [48, 48, 57, 57, 90, 90, 100, 100, 110, 110, 128, 128, 137, 137, 146, 146, 168, 168, 193, 193, 216, 216, 233, 233, 252, 252, 261, 261, 287, 287, 299, 299, 315, 315, 322, 322, 333, 333, 353, 353, 375, 375, 391, 391, 422, 422, 443, 443, 542, 542, 553, 553, 564, 564, 582, 582, 615, 615, 669, 669]}}, "density_of_states": {"bin_width_cm-1": 40, "percent_of_modes": [0, 6, 12, 11, 4, 7, 8, 9, 10, 7, 3, 4, 0, 7, 6, 3, 4]}, "mean_frequency_cm-1": 307, "mean_frequency_by_element_cm-1": {"Na": 260, "La": 122, "Ir": 191, "O": 396}, "debye_temperature_of_the_mean_frequency_K": 589, "widest_gap_cm-1": 69, "branch_groups": [{"branches": 48, "range_cm-1": [0, 461], "kinetic_energy_percent": {"O": 51, "La": 25, "Na": 12, "Ir": 11}}, {"branches": 12, "range_cm-1": [530, 680], "kinetic_energy_percent": {"O": 94}}], "zero_point_energy_meV_per_atom": 57.1, "vibrational_free_energy_meV_per_atom": {"50 K": 57, "100 K": 55, "200 K": 43, "298 K": 23, "600 K": -75, "1000 K": -262}, "vibrational_entropy_J_per_K_mol_atoms": {"50 K": 2.0, "100 K": 6.5, "200 K": 15.5, "298 K": 22.9, "600 K": 38.4, "1000 K": 50.7}, "isochoric_heat_capacity_J_per_K_mol_atoms": {"50 K": 4.0, "100 K": 9.4, "200 K": 16.7, "298 K": 20.2, "600 K": 23.5, "1000 K": 24.4}, "isochoric_specific_heat_at_298_K_J_per_g_K": 0.344, "mean_on_site_force_constant_N_per_m": {"Na": 97, "La": 159, "Ir": 665, "O": 171}, "rms_displacement_along_one_axis_at_298_K_Å": {"Na": 0.088, "La": 0.081, "Ir": 0.061, "O": 0.092}, "rms_displacement_along_one_axis_at_0_K_Å": {"Na": 0.056, "La": 0.035, "Ir": 0.027, "O": 0.059}, "rms_displacement_by_axis_at_298_K_Å": {"Na": {"a": 0.093, "b": 0.088, "c": 0.084}, "La": {"a": 0.086, "b": 0.078, "c": 0.083}, "Ir": {"a": 0.062, "b": 0.062, "c": 0.062}, "O": {"a": 0.093, "b": 0.089, "c": 0.093}}}, "structure": {"cell": {"a": 5.586, "b": 5.924, "c": 9.691, "beta": 123.44}, "sites": [["Na", "2a", 0, 0, 0], ["La", "4e", 0.2293, 0.0663, 0.744], ["Ir", "2d", 0.5, 0, 0.5], ["O", "4e", 0.1552, 0.1763, 0.449], ["O", "4e", 0.2806, 0.7247, 0.4441], ["O", "4e", 0.3666, 0.0398, 0.2635]], "relaxed_in": "r²SCAN", "starting_structure": "a measured one from the Crystallography Open Database"}, "ground_state": {"method": "r²SCAN", "program": "dft", "energy_above_hull_meV_per_atom": 0, "magnetic_order": "antiferromagnetic"}, "notes_on_the_results": {"notes": ["The optical frequencies at Γ are without the shift of the longitudinal modes, which takes none above the highest.", "The zone's boundary is listed only where a wave doubles the cell. The softest mode there has 51% of its kinetic energy on La, 31% on Ir and 15% on O, and moves the atoms mostly along a.", "The forces are those of its calculated antiferromagnetic order at 0 K.", "The remaining notes are on the crystal's structure and ground state.", "Without a U, the gap in r²SCAN of a compound with moments on an open d shell can be several times too narrow.", "By the formula's charges, its Ir has four 5d electrons, and in an octahedron spin–orbit coupling usually leaves such an ion with no moment (J = 0). So the real crystal may well have no moments on Ir, and no order of them. In our tests K₂OsBr₆ and Ba₂YIrO₆ kept their moments even with the coupling, though both are really non-magnetic (Warzanowski et al., doi:10.1103/PhysRevB.108.125120, 2023; and Hammerath et al., arXiv:1707.06027, 2017)."]}, "run_times": {"this_property": ["r²SCAN single point, 274 runs (spin-polarised): from 58 s to 3.3 min (both of those: 40 atoms, 96 k-points) on 16 vCPUs (AMD EPYC), summing to 9.8 h.", "PBEsol+U single point, 2 runs (40 atoms, 16 k-points, spin-polarised): 43 to 44 s each on 4 vCPUs (AMD EPYC).", "PBEsol+U single point, 2 runs (40 atoms, spin-polarised): 78 s (84 k-points) and 88 s (96 k-points) on 16 vCPUs (AMD EPYC).", "PBEsol+U search for the lowest filling of the orbitals (40 atoms, 6 k-points, spin-polarised, light settings): 2.4 min on 4 vCPUs (AMD EPYC).", "PBEsol+U relaxation (40 atoms, 36 k-points, spin-polarised, 7 steps): 46 s on 16 vCPUs (AMD EPYC).", "PBEsol+U single point with band energies, 2 runs (40 atoms, 84 k-points, spin-polarised): 1.9 min (bands at 29 k-points) and 3.4 min (bands at 110 k-points) on 16 vCPUs (AMD EPYC).", "PBEsol+U DFPT permittivity and Born charges with their ground state (40 atoms, 84 k-points, further k-points of its own for the field's response, spin-polarised): 9.1 min on 16 vCPUs (AMD EPYC).", "phonopy, phonon spectrum and thermal properties from given force constants (20 atoms): 6 s on 4 vCPUs (AMD EPYC).", "phonopy, phonon density of states from given force constants (20 atoms): 3 s on 4 vCPUs (AMD EPYC).", "phonopy, phonon dispersion from given force constants (20 atoms): 2 s on 4 vCPUs (AMD EPYC).", "Together these used 161 vCPU-hours."]}}